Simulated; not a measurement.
{"formula": "RbPbIO6", "space_group": "P6_322", "property": "surface energy and band edges", "of": {"face": "(1 0 -1 0)", "termination": "Pb (out of PbI), with 2 O at 0.31 Å, 2 O at 1.45 Å, I (out of PbI) at 1.58 Å and 2 O at 2.97 Å beneath it as cut"}, "method": {"name": "r²SCAN on a slab, with HSE06 for the band edges that are marked so", "program": "dft", "known_error": "In our tests on ten faces, ionisation energies were on average 0.4 eV off in HSE06 and 0.8 in r²SCAN, and up to 1.1 and 1.7 too low (MgO), and seven faces' affinities 0.3 and 0.4 eV off on average, and up to 0.9 and 1.2; the surface energy is untested."}, "notes": ["The band edges given are the crystal's own.", "The surface stress is rough: in our test on one face of a metal, it went from 0.8 to 1.9 N/m with the mesh and the thickness.", "The cut isn't flat, but goes round some atoms.", "The cut breaks 5.9 Pb–O (2.18 Å) and 5.9 Rb–O (2.90 Å) bonds per nm², for the two new faces together.", "The slab is bare and stoichiometric. A learned potential (PET-OMat) chose its cut and starting positions, from which r²SCAN relaxed it, with its middle held. A reconstruction may have been missed.", "The remaining notes are on the crystal's structure and ground state.", "The gap in r²SCAN is typically 20 to 30% too narrow, by our tests."], "caution": "Some of these results are doubtful; see the notes after them.", "values": {"surface_energy_J_per_m2": 0.86, "ionisation_energy_eV": 6.53, "electron_affinity_eV": 4.48, "ionisation_energy_hse06_eV": 7.06, "electron_affinity_hse06_eV": 4.01, "work_function_eV": 6.22, "gap_at_face_eV": 0.0, "tensile_surface_stress_averaged_over_directions_N_per_m": 0.3, "outer_atoms_move_out_from_slab_middle_A": {"Pb": 0.1}}, "structure": {"cell": {"a": 5.469, "c": 12.496}, "sites": [["Rb", "2a", 0, 0, 0], ["Pb", "2c", "1/3", "2/3", 0.25], ["I", "2d", "1/3", "2/3", 0.75], ["O", "12i", 0.039, 0.3994, 0.8387]], "relaxed_in": "r²SCAN", "starting_structure": "a calculated one from the Materials Project", "slab": {"atoms": 90, "thickness_A": 23.7, "surface_cell": {"a": 5.47, "b": 12.5, "gamma": 90.0}}}, "ground_state": {"method": "r²SCAN", "program": "dft", "energy_above_hull_meV_per_atom": 33, "magnetic_order": "none"}, "notes_on_the_results": {"notes": ["The face has states of its own at the Fermi level. Moments or a larger reconstruction could open a gap and lower the energy.", "HSE06 was run on a mesh that is coarse for a slab with no gap, so its band edges are less sure.", "The values leave out spin–orbit coupling, which takes the crystal's gap from 2.05 to 2.07 eV, and can move both band edges."]}, "run_times": {"this_property": ["The learned potential PET-OMat, first guess at the structure, which DFT may not use (18 atoms): 10 s on 4 vCPUs (AMD EPYC).", "The learned potential PET-OMat, screening and relaxations of candidate slabs, 3 runs (at most 128 atoms): from 2.9 min (1 face) to 14 min (13 faces) on 16 vCPUs, summing to 22 min.", "r²SCAN relaxation in a fixed cell, 9 runs (cell with vacuum): from 33 s (36 atoms, 6 k-points, 5 steps) to 3.8 min (90 atoms, 10 k-points, 8 steps) on 16 vCPUs, summing to 12 min.", "r²SCAN single point, 12 runs: from 17 s (54 atoms, 6 k-points, cell with vacuum) to 2.1 min (90 atoms, 50 k-points, cell with vacuum) on 16 vCPUs, summing to 10 min.", "r²SCAN single point, 3 runs: from 33 s (36 atoms, 6 k-points, cell with vacuum) to 48 s (18 atoms, 108 k-points) on 4 vCPUs (AMD EPYC), summing to 2.0 min.", "r²SCAN single point with band energies, 3 runs (12 k-points, bands at 18 k-points, cell with vacuum): from 73 s (72 atoms) to 3.4 min (90 atoms) on 16 vCPUs (AMD EPYC), summing to 6.9 min.", "r²SCAN single point with band energies, 2 runs (18 atoms, bands at 1 k-point): 10 s (32 k-points) and 12 s (50 k-points) on 4 vCPUs (AMD EPYC).", "HSE06 single point with band energies (18 atoms, 50 k-points, bands at 1 k-point): 36 s on 16 vCPUs (AMD EPYC).", "HSE06 single point, 4 runs (cell with vacuum): from 61 s (36 atoms, 6 k-points) to 4.5 min (54 atoms, 8 k-points) on 16 vCPUs (AMD EPYC), summing to 10 min.", "Together these used 17 vCPU-hours.", "These runs were for 4 cuts of its faces together."]}}